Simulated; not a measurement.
{"formula": "Li2GeF6", "space_group": "P321", "property": "phonon spectrum", "method": {"name": "harmonic phonons by finite displacements in r²SCAN", "program": "The DFT code for the forces and phonopy 4.13 for the interpolation, with our own scripts for the force constants and sums", "known_error": "In our tests of r²SCAN on insulators without moments, the highest optical frequency at Γ, without any longitudinal shift, was typically 1.3% from the measured one (91 crystals) and the entropy at 298 K 1.2% (62), with nine in ten within about 6 and 4%, but one soft polar mode was 30% too low."}, "notes": ["The force constants are from frozen waves at 4 distinct wavevectors, on a superlattice that is at least 9 Å across.", "The LO–TO splitting is from Born charges and ε∞ found by perturbation theory with r²SCAN.", "The optical frequencies at Γ are without the shift of the longitudinal modes.", "On a superlattice under 10 Å across the displacements may be off by 5% or more, since it has few of the long waves on which they rest.", "The sums over the modes are given whether or not the crystal survives to each temperature, and leave out anharmonicity and thermal expansion.", "An instability between the calculated wavevectors could be missed, as could a weak one to a uniform strain.", "The Debye temperature is that of a Debye spectrum with the same mean frequency, and can lie far from the usual one, which rests on the sound waves.", "The dispersion's lines are in the reciprocal axes of the conventional cell, and run from Γ up to the wave that doubles the primitive cell. A point with * is interpolated, which is least sure for the lowest branches, and can make a real mode imaginary. At ζ = 0 the longitudinal modes have their shift for that direction. On a superlattice under 10 Å across, a low mode with * can be off by half or more, as one was in our test of HfVGe.", "The remaining notes are on the crystal's structure and ground state.", "The gap of a halide in r²SCAN is typically 25 to 35% too narrow, by our tests."], "structure": {"cell": {"a": 8.371, "c": 4.566}, "sites": [["Li", "3e", 0.3664, 0, 0], ["Li", "3f", 0.7012, 0, 0.5], ["Ge", "1a", 0, 0, 0], ["Ge", "2d", "1/3", "2/3", 0.4908], ["F", "6g", 0.0968, 0.2053, 0.2216], ["F", "6g", 0.1288, 0.5788, 0.2676], ["F", "6g", 0.2235, 0.4611, 0.7132]], "relaxed_in": "r²SCAN", "starting_structure": "a measured one from the Crystallography Open Database"}, "values": {"has_imaginary_modes": false, "highest_frequency_cm-1": 683, "optical_frequencies_at_gamma_cm-1": [81, 90, 111, 111, 118, 119, 119, 124, 124, 129, 137, 137, 158, 158, 176, 218, 218, 230, 234, 234, 239, 246, 246, 251, 254, 254, 268, 268, 270, 280, 293, 293, 294, 294, 302, 302, 304, 304, 318, 319, 322, 322, 328, 328, 334, 341, 341, 347, 351, 351, 361, 377, 377, 391, 425, 425, 428, 444, 449, 449, 490, 490, 497, 497, 504, 504, 581, 586, 597, 597, 601, 619, 627, 639, 640, 640, 647, 647], "highest_longitudinal_frequency_at_gamma_cm-1": 683, "frequencies_at_zone_boundary_cm-1": {"M": [56, 60, 67, 67, 80, 92, 105, 106, 114, 124, 129, 138, 142, 144, 149, 150, 154, 158, 220, 229, 231, 237, 239, 243, 245, 248, 252, 254, 256, 258, 267, 270, 281, 283, 285, 289, 295, 295, 302, 306, 310, 314, 323, 325, 328, 332, 339, 340, 347, 349, 354, 354, 363, 365, 384, 392, 409, 420, 421, 431, 439, 461, 465, 493, 498, 501, 505, 508, 525, 581, 586, 594, 605, 611, 611, 621, 624, 636, 663, 669, 676], "A": [79, 79, 100, 100, 108, 114, 114, 119, 119, 130, 130, 140, 140, 141, 149, 149, 150, 171, 206, 206, 212, 212, 213, 213, 231, 235, 235, 243, 251, 268, 273, 280, 280, 287, 287, 295, 295, 295, 304, 317, 319, 319, 322, 322, 323, 332, 332, 344, 344, 359, 359, 361, 380, 380, 391, 397, 404, 404, 419, 426, 426, 439, 439, 494, 494, 515, 515, 520, 520, 593, 602, 602, 614, 614, 617, 618, 620, 620, 631, 641, 662], "L": [89, 92, 93, 100, 107, 108, 108, 121, 125, 126, 127, 136, 140, 142, 149, 155, 160, 168, 206, 206, 212, 215, 216, 218, 232, 235, 236, 243, 245, 253, 276, 281, 282, 287, 288, 294, 296, 298, 300, 303, 312, 312, 321, 322, 332, 334, 335, 342, 344, 348, 351, 362, 381, 384, 398, 399, 406, 407, 416, 425, 429, 434, 441, 491, 500, 517, 519, 525, 529, 596, 601, 604, 606, 612, 614, 620, 622, 623, 637, 640, 644]}, "dispersion_cm-1": {"(ζ, 0, 0)": {"ζ = 0": [0, 0, 0, 81, 90, 111, 111, 118, 119, 119, 124, 124, 129, 137, 138, 158, 158, 176, 218, 220, 230, 234, 234, 239, 246, 251, 253, 254, 256, 268, 270, 272, 280, 293, 294, 294, 302, 302, 304, 305, 316, 318, 319, 322, 327, 327, 330, 334, 341, 347, 347, 351, 361, 376, 377, 391, 416, 425, 428, 440, 444, 449, 470, 490, 491, 497, 498, 504, 506, 581, 586, 597, 601, 619, 627, 639, 640, 640, 646, 647, 683], "ζ = 1/4*": [30, 34, 59, 77, 84, 96, 101, 113, 117, 124, 128, 133, 137, 141, 144, 152, 156, 170, 219, 223, 233, 235, 236, 242, 246, 249, 251, 253, 256, 266, 270, 272, 275, 288, 290, 293, 296, 298, 302, 304, 315, 318, 322, 325, 326, 331, 333, 339, 344, 347, 349, 350, 360, 379, 380, 387, 413, 423, 428, 431, 440, 457, 468, 492, 496, 498, 501, 507, 514, 582, 586, 598, 599, 620, 622, 625, 627, 638, 658, 660, 680], "ζ = 1/2": [56, 60, 67, 67, 80, 92, 105, 106, 114, 124, 129, 138, 142, 144, 149, 150, 154, 158, 220, 229, 231, 237, 239, 243, 245, 248, 252, 254, 256, 258, 267, 270, 281, 283, 285, 289, 295, 295, 302, 306, 310, 314, 323, 325, 328, 332, 339, 340, 347, 349, 354, 354, 363, 365, 384, 392, 409, 420, 421, 431, 439, 461, 465, 493, 498, 501, 505, 508, 525, 581, 586, 594, 605, 611, 611, 621, 624, 636, 663, 669, 676]}, "(ζ, ζ, 0)": {"ζ = 0": [0, 0, 0, 81, 90, 111, 111, 118, 119, 119, 124, 124, 129, 137, 138, 158, 158, 176, 218, 220, 230, 234, 234, 239, 246, 251, 253, 254, 256, 268, 270, 272, 280, 293, 294, 294, 302, 302, 304, 305, 316, 318, 319, 322, 327, 327, 330, 334, 341, 347, 347, 351, 361, 376, 377, 391, 416, 425, 428, 440, 444, 449, 470, 490, 491, 497, 498, 504, 506, 581, 586, 597, 601, 619, 627, 639, 640, 640, 646, 647, 683], "ζ = 1/3*": [61, 66, 66, 73, 73, 73, 117, 117, 119, 124, 124, 135, 141, 145, 145, 153, 154, 154, 220, 230, 230, 240, 240, 244, 246, 250, 252, 252, 255, 255, 268, 268, 284, 286, 286, 290, 291, 295, 295, 306, 311, 311, 326, 326, 332, 332, 333, 349, 351, 351, 352, 353, 361, 361, 387, 387, 406, 422, 426, 426, 438, 462, 462, 493, 497, 497, 512, 520, 520, 584, 584, 593, 605, 609, 609, 622, 622, 635, 666, 672, 672], "ζ = 1/2": [56, 60, 67, 67, 80, 92, 105, 106, 114, 124, 129, 138, 142, 144, 149, 150, 154, 158, 220, 229, 231, 237, 239, 243, 245, 248, 252, 254, 256, 258, 267, 270, 281, 283, 285, 289, 295, 295, 302, 306, 310, 314, 323, 325, 328, 332, 339, 340, 347, 349, 354, 354, 363, 365, 384, 392, 409, 420, 421, 431, 439, 461, 465, 493, 498, 501, 505, 508, 525, 581, 586, 594, 605, 611, 611, 621, 624, 636, 663, 669, 676]}, "(0, 0, ζ)": {"ζ = 0": [0, 0, 0, 81, 90, 111, 111, 118, 119, 119, 124, 124, 129, 137, 137, 158, 158, 178, 218, 218, 232, 234, 234, 239, 246, 246, 254, 254, 267, 268, 268, 276, 280, 293, 293, 294, 294, 302, 302, 305, 318, 319, 322, 322, 327, 327, 334, 341, 341, 347, 351, 351, 361, 377, 377, 384, 412, 425, 425, 428, 449, 449, 453, 490, 490, 497, 497, 504, 504, 581, 597, 597, 601, 619, 624, 639, 640, 640, 647, 647, 683], "ζ = 1/4*": [46, 48, 77, 100, 102, 111, 113, 117, 119, 120, 124, 133, 135, 140, 141, 150, 157, 177, 208, 215, 218, 227, 227, 228, 234, 239, 243, 247, 258, 273, 275, 276, 278, 283, 286, 287, 293, 302, 305, 314, 319, 319, 326, 328, 330, 332, 337, 339, 345, 349, 354, 356, 364, 369, 393, 399, 410, 412, 418, 429, 435, 437, 454, 488, 489, 508, 508, 511, 514, 587, 597, 597, 614, 620, 622, 628, 630, 634, 635, 636, 675], "ζ = 1/2": [79, 79, 100, 100, 108, 114, 114, 119, 119, 130, 130, 140, 140, 141, 149, 149, 150, 171, 206, 206, 212, 212, 213, 213, 231, 235, 235, 243, 251, 268, 273, 280, 280, 287, 287, 295, 295, 295, 304, 317, 319, 319, 322, 322, 323, 332, 332, 344, 344, 359, 359, 361, 380, 380, 391, 397, 404, 404, 419, 426, 426, 439, 439, 494, 494, 515, 515, 520, 520, 593, 602, 602, 614, 614, 617, 618, 620, 620, 631, 641, 662]}}, "density_of_states": {"bin_width_cm-1": 40, "percent_of_modes": [0, 2, 8, 11, 1, 9, 8, 13, 12, 5, 7, 2, 6, 1, 3, 9, 3, 0]}, "mean_frequency_cm-1": 332, "mean_frequency_by_element_cm-1": {"Li": 329, "Ge": 312, "F": 336}, "debye_temperature_of_the_mean_frequency_K": 637, "widest_gap_cm-1": 50, "branch_groups": [{"branches": 18, "range_cm-1": [0, 178], "kinetic_energy_percent": {"F": 74, "Ge": 22}}, {"branches": 45, "range_cm-1": [204, 470], "kinetic_energy_percent": {"F": 58, "Li": 37}}, {"branches": 6, "range_cm-1": [487, 531], "kinetic_energy_percent": {"F": 91}}, {"branches": 12, "range_cm-1": [581, 683], "kinetic_energy_percent": {"F": 76, "Ge": 21}}], "zero_point_energy_meV_per_atom": 61.7, "vibrational_free_energy_meV_per_atom": {"50 K": 62, "100 K": 60, "200 K": 51, "298 K": 34, "600 K": -54, "1000 K": -228}, "vibrational_entropy_J_per_K_mol_atoms": {"50 K": 1.2, "100 K": 4.6, "200 K": 12.8, "298 K": 19.9, "600 K": 35.3, "1000 K": 47.5}, "isochoric_heat_capacity_J_per_K_mol_atoms": {"50 K": 2.7, "100 K": 7.9, "200 K": 15.9, "298 K": 19.8, "600 K": 23.4, "1000 K": 24.4}, "isochoric_specific_heat_at_298_K_J_per_g_K": 0.887, "mean_on_site_force_constant_N_per_m": {"Li": 48, "Ge": 624, "F": 161}, "rms_displacement_along_one_axis_at_298_K_Å": {"Li": 0.131, "Ge": 0.084, "F": 0.109}, "rms_displacement_along_one_axis_at_0_K_Å": {"Li": 0.091, "Ge": 0.038, "F": 0.062}, "rms_displacement_by_axis_at_298_K_Å": {"Li": {"c": 0.135, "perpendicular to c": 0.129}, "Ge": {"c": 0.09, "perpendicular to c": 0.081}, "F": {"c": 0.113, "perpendicular to c": 0.107}}}, "ground_state": {"method": "r²SCAN", "program": "dft", "energy_above_hull_meV_per_atom": 0, "magnetic_order": "none"}, "notes_on_the_results": {"notes": ["The zone's boundary is listed only where a wave doubles the cell. The softest mode there has 57% of its kinetic energy on F and 37% on Ge, and moves the atoms mostly along c."]}, "run_times": {"this_property": ["r²SCAN single point (27 atoms, 72 k-points): 21 s on 4 vCPUs (AMD EPYC).", "r²SCAN single point, 127 runs: from 8 s (27 atoms, 72 k-points) to 41 s (54 atoms, 36 k-points) on 16 vCPUs (AMD EPYC), summing to 38 min.", "r²SCAN DFPT permittivity and Born charges with their ground state (27 atoms, 36 k-points, further k-points of its own for the field's response): 4 s on one H100 GPU.", "phonopy, phonon spectrum and thermal properties from given force constants (27 atoms): 7 s on 4 vCPUs (AMD EPYC).", "phonopy, phonon density of states from given force constants (27 atoms): 4 s on 4 vCPUs (AMD EPYC).", "phonopy, phonon dispersion from given force constants (27 atoms): 2 s on 4 vCPUs (AMD EPYC).", "Together these used 10 vCPU-hours and 4 s of an H100."]}}